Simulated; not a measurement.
{"material": "amorphous Ga₇₄Al₂₆ oxide", "family": "amorphous oxide semiconductors", "design": {"base": "Ga", "second": "Al", "second_percent": 26, "third": null, "third_percent": 0, "fourth": null, "fourth_percent": 0}, "nominal_atomic_percent": {"Al": 10.4, "Ga": 29.6, "O": 60.0}, "method": "The learned potential PET-MAD-S 1.6 cooled 6 melts of about 100 atoms (starting temperature 3100 to 3400 K) at 67 to 75 K/ps, with its pressure corrected to DFT's, to 45% of their starting temperature, and then to 300 K in a few ps. r²SCAN+rVV10 then relaxed each glass's atoms and volume at 0 K. Springs kept the hot anions from pairing. So fast a quench leaves more disorder than a real glass has, and the composition may really crystallise or unmix. VASP then calculated the cells in r²SCAN+rVV10 at one k-point, without spin. A cell counts as relaxed if no force is over 0.15 eV/Å. A learned potential proposes how the ions follow a strain or a field, and directions in which it slides are pinned. That can leave one cell's modulus a fifth too high. The moduli are Voigt's averages, an upper bound. Neighbours are counted within 1.32 times the cation's usual distance to its three nearest anions, and their means are over the cations. The mean bond length averages each kind of bond's median. The formation energy is from the elements' crystals and molecules, whose runs had their own cutoff and k-meshes, with no correction. The electrons' responses are plain r²SCAN's. The spectrum is of independent electrons on a finer mesh, with the empty bands raised by HSE06's shift. Tauc's line is fitted where α is 30,000 to 200,000 per cm, and no gap is given where it ends well below the cells' lowest transitions. The index is at 633 nm, from ε∞ in a finite field, with that spectrum's dispersion.", "check_against_measurements": {"summary": "Against measurements on dense films and bulk glasses of oxides and oxynitrides, this method's mean error, and its root-mean-square error in a change, were: density 1% low and 5% (45 cases); Young's modulus 18% low and 21% (29 cases); index 1% high and 3% (34 cases); dielectric constant κ 3% low and 37% (76 cases); Tauc gap 13% low and 23% (31 cases, and 1 with no value). Over amorphous materials of all sorts, they were 1% high and 2% for 50 bond lengths, and 1% high and 13% for 53 coordination numbers. No formation energy or thermal conductivity was compared.", "properties": {"density": {"bar": "met", "least_change_taken_as_resolved": "12%"}, "Young's modulus": {"bar": "missed, with an error in a change of 21% (23% among films), against a bar of 11% and 64% for predicting no change", "least_change_taken_as_resolved": "26%"}, "refractive index": {"bar": "missed, with an error in a change of 4.1% among films, against a bar of 3.5% and 19% for predicting no change", "least_change_taken_as_resolved": "7%"}, "dielectric constant κ": {"bar": "missed, with an error in a change of 37% (45% among films), against a bar of 15% and 90% for predicting no change", "least_change_taken_as_resolved": "57%"}, "mean bond length": {"bar": "missed, with an error in a change of 2.7% among films, against a bar of 2% and 22% for predicting no change", "least_change_taken_as_resolved": "4%"}, "mean coordination number": {"bar": "missed, with an error in a change of 13% (15% among films), against a bar of 10% and 69% for predicting no change", "least_change_taken_as_resolved": "17%"}}}, "density_g_per_cm3": {"mean": 4.824, "standard_error": 0.024, "cells": 6}, "youngs_modulus_gpa": {"mean": 132.163, "standard_error": 4.846, "cells": 6}, "refractive_index": {"mean": 1.844, "standard_error": 0.006, "cells": 4}, "static_dielectric_constant": {"mean": 10.594, "standard_error": 0.154, "cells": 4}, "mean_coordination": {"mean": 4.596, "standard_error": 0.038, "cells": 6}, "mean_bond_length_angstrom": {"mean": 1.873, "standard_error": 0.001, "cells": 6}, "formation_energy_ev_per_atom": {"mean": -2.318, "standard_error": 0.011, "cells": 6}, "reuss_lower_bound_on_youngs_modulus_gpa": 121.733, "neighbours": {"Al": {"O": {"number": 4.661, "median_distance_angstrom": 1.814}}, "Ga": {"O": {"number": 4.573, "median_distance_angstrom": 1.894}}, "O": {"Al": {"number": 0.803, "median_distance_angstrom": 1.814}, "Ga": {"number": 2.261, "median_distance_angstrom": 1.894}}}, "notes_on_the_results": {"remarks": ["HSE06's highest filled and lowest empty levels at Γ, which may be a defect's, lie 3.76, 3.75, 3.84, 3.89 eV apart in the cells. It puts the six levels on each side of the gap 1.26 eV further apart, on average, than r²SCAN does.", "No Tauc gap is given, since the fitted line ends below the cells' lowest transitions.", "The cells' own indices are 1.860, 1.832, 1.839, 1.844, and those cells' mean density is 4.841 g/cm³."]}, "run_times": ["melt and quench on the learned potential PET-MAD-S 1.6 (with VASP's single points, to correct its pressure), 6 runs (100 atoms): 1,933 to 3,577 s each on 16 vCPUs (AMD EPYC, Intel Xeon).", "r²SCAN+rVV10 relaxation in VASP, 6 runs (100 atoms): 497 to 1,287 s each on 16 vCPUs (AMD EPYC, Intel Xeon).", "r²SCAN response to a field in VASP, 4 runs (100 atoms): 1,403 to 2,551 s each on 16 vCPUs (AMD EPYC, Intel Xeon).", "r²SCAN+rVV10 force constants in VASP, 4 runs (100 atoms): 975 to 3,119 s each on 16 vCPUs (AMD EPYC).", "r²SCAN+rVV10 elastic constants in VASP, 6 runs (100 atoms): 1,065 to 3,089 s each on 16 vCPUs (AMD EPYC, Intel Xeon).", "HSE06 levels in VASP, 4 runs (100 atoms): 212 to 297 s each on 16 vCPUs (AMD EPYC).", "r²SCAN optical spectrum in VASP, 4 runs (100 atoms): 1,276 to 2,328 s each on 16 vCPUs (AMD EPYC)."]}